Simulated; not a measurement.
{"formula": "MgAg3Au2", "space_group": "Cmmm", "property": "optical response and colour of a metal", "method": {"name": "r²SCAN", "program": "dft", "known_error": "In our tests on 21 metals, its reflectance near 633 nm missed the measured one by 4 percentage points in the median, but by 19 to 28 in copper, TiN and AuAl₂, and in an earlier test by 38 in VN."}, "notes": ["The spectrum is that of independent particles, without local fields or spin–orbit coupling. The free electrons' damping isn't calculated, but taken as 0.1 eV. The transitions between bands are smeared by 0.1 eV, and their lifetimes, which would smooth peaks and dips, are left out.", "A reflectance is a flat surface's at normal incidence, and the colour is that of its mirror reflection in daylight. They and ε are means over polarisations. The film is free-standing and has that mean ε, and the sunlight is AM1.5G. The sphere is far smaller than the wavelength, and a value for a range is a mean over photon energy.", "r²SCAN puts the filled d bands of Ag and Au too high, so any transitions from them begin too low, in a true metal by some tenths of an eV.", "The lowest plasmon is taken as the first energy at which ε₁ rises through zero with an ε₂ under 2, or under 5 if that zero is sharp."], "values": {"unscreened_plasma_energy_of_free_electrons_eV": 7.7, "least_unscreened_plasma_energy_over_polarisations_eV": 7.47, "polarisation_of_plasmon_and_onset": "none, as they are those of the mean ε", "lowest_plasmon_eV": null, "interband_onset_eV": null, "reflectance_percent": {"450 nm": 71, "550 nm": 80, "633 nm": 88, "650 nm": 88}, "permittivity_at_633_nm": {"ε1": -16, "ε2": 4.9}, "interband_ε2": {"0.5 eV": 110, "0.75 eV": 51, "1 eV": 19, "1.25 eV": 9.7, "1.5 eV": 6.0, "2 eV": 4.1, "3 eV": 3.0, "5 eV": 4.1}, "plasmonic_quality_−ε1/ε2_at_633_nm": 3.3, "colour_CIELAB": {"L*": 92, "a*": 3, "b*": 8, "C*": 8}, "sunlight_absorbed_by_an_opaque_piece_percent": 15, "daylight_through_a_10_nm_film_percent": 46, "width_of_hyperbolic_range_eV": 0.0, "absorption_of_a_small_sphere_in_water_um2_per_um3": {"400 to 700 nm": 32, "700 to 1350 nm": 1.1}, "mean_interband_ε2_from_800_to_2500_nm": 34}, "structure": {"cell": {"a": 4.061, "b": 12.262, "c": 4.184}, "sites": [["Mg", "2a", 0, 0, 0], ["Ag", "2c", 0.5, 0, 0.5], ["Ag", "4j", 0, 0.1674, 0.5], ["Au", "4i", 0, 0.3381, 0]], "relaxed_in": "r²SCAN", "starting_structure": "a calculated one from the Alexandria database"}, "ground_state": {"method": "r²SCAN", "program": "dft", "energy_above_hull_meV_per_atom": 35, "magnetic_order": "none"}, "notes_on_the_results": {"notes": ["The free electrons' plasma energy is 7.70 eV (7.5 along a, 7.6 along b and 8.0 along c). The mean ε₁ first rises through zero at 7.10 eV, but with an ε₂ of 2.4 that is too damped to count as a plasmon. With such a loss a zero counts only if its width is under a fifth of its energy, and this one's width is 5.87 eV. The mean ε has no plasmon up to 23 eV.", "Up to 8 eV, the mean ε₂ of the transitions between bands has a local peak of 5.9 at 4.1 eV. It is already over 1 at 0.3 eV, the lowest energy that is looked at, so no onset is given.", "At 633 nm, depending on the polarisation, it reflects 88% along a, 86% along b and 89% along c, a contrast of 3 points.", "Between 0.5 and 5 eV, a small sphere of it in water absorbs with its most prominent peak at 3.12 eV, where its cross-section for each volume is 107 μm² per μm³ and ε is −3.6 + 2.6i for the polarisation that absorbs most. The sphere's plasmon needs ε₁ near −3.5 and a small ε₂.", "From 7.04 eV to 7.19 eV, ε₁ is negative for one polarisation and positive for another. But to count as hyperbolic it has to be larger in size than ε₂ in both, and no such range is 0.05 eV wide. Within that stretch it comes nearest at 7.13 eV, where ε is 0.07 + 2.4i along a, −0.06 + 2.3i along b and 0.06 + 2.4i along c."]}, "run_times": {"this_property": ["r²SCAN single point with independent-particle optics (6 atoms, 576 k-points, 87 bands, k·p interpolation between the k-points): 1.9 min on 4 vCPUs (Intel Xeon)."]}}